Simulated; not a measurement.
{"formula": "Ca2ThNpN4", "space_group": "P2/m", "property": "magnetic ground state among collinear orders", "method": {"name": "r²SCAN", "program": "dft", "known_error": "On compounds of Ce, Yb and the actinides in our tests, it told rightly whether a magnet has a net moment or is an antiferromagnet in 29 of 41, and gave moments to 30 of 43 that have no magnetic order."}, "notes": ["The moments are spins alone, and a site's is that within a sphere whose radius is about 0.4 of its atom's shortest bond.", "A label such as N1 counts that element's sites, in the structure's order.", "A partly filled 5f shell has several states in r²SCAN, and a calculation can end in one that is up to 0.1 eV per atom above the lowest, with another gap and another ranking of the magnetic orders.", "The moments on neptunium are the spins alone, without the orbital moment, which opposes the spin and is usually as large or larger. The real moments on neptunium, and their order, may be quite different, or they may vanish.", "r²SCAN puts the filled 5f levels of neptunium too high and the empty ones too low, so the real gap may be much wider than r²SCAN's. Spin–orbit coupling, which is left out, splits the 5f bands of neptunium, and may change the band gap markedly."], "caution": "Some of these results are doubtful; see the notes after them.", "structure": {"cell": {"a": 6.112, "b": 3.598, "c": 6.222, "beta": 109.9}, "sites": [["Ca", "1a", 0, 0, 0], ["Ca", "1f", 0, 0.5, 0.5], ["Th", "1e", 0.5, 0.5, 0], ["Np", "1g", 0.5, 0, 0.5], ["N", "2m", 0.2769, 0, 0.7515], ["N", "2n", 0.2789, 0.5, 0.2677]], "relaxed_in": "r²SCAN", "starting_structure": "a calculated one from the Alexandria database"}, "values": {"magnetic_order": "antiferromagnetic", "kind_of_order_is_decided_in_this_method": false, "net_moment_μB_per_formula_unit": 0.0, "site_moments_μB": {"Np": [2.67, -2.67], "N1": [0.03, -0.03], "N2": [0.06, -0.06]}}, "ground_state": {"method": "r²SCAN", "program": "dft", "energy_above_hull_meV_per_atom": 26}, "notes_on_the_results": {"notes": ["By their coarse meshes of k-points, the list's energies can be several meV off.", "The magnetic order is undecided, since the lowest states are too close to rank with confidence. One of them has a net moment of 3.0 μB per formula unit, and the values are for another. Spins are parallel out to 3.60 Å, and opposed in all of the Np–Np pairs at 6.11 Å and in none at 6.22 Å. The spins form alternating (100) layers, 5.7 Å apart.", "This is the lowest state found from 11 collinear starts. The list's distances and energies, per Np, are from rougher runs with fewer k-points, on the structure relaxed from parallel spins. With the full k-points, and relaxed only where that promised a gain, this state lies 0.4 meV per Np below parallel spins. Relaxing this order promised next to no gain, so its structure is the one to which the parallel start relaxed. The gap depends on the order: in r²SCAN and on the same k-points, another state, with a net moment of 3.0 μB per formula unit, has a gap that is 0.15 eV narrower. The list leaves out further states, from +60 up.", "Its bands and formation energy have no values with spin–orbit coupling, since the further runs for that didn't find the crystal's gap again, even without the coupling.", "The sizes of their spin moments in μB with the coupling, and in brackets without it, are: Np 2.52 (2.68)."]}}